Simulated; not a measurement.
{"formula": "SrNi2In", "space_group": "P6_3/mmc", "property": "relaxed structure and formation energy", "method": {"name": "r²SCAN", "program": "dft", "known_error": "On alloys and other crystals with few anions or none in our tests, it missed measured formation enthalpies by 0.05 eV per atom and volumes by 1.5% on average. Its competing phases and elements may have used any of our builds. Put on one zero, their energies agreed within 0.13 meV per atom in nine of ten, but about one magnetic run in fifty ended in another state."}, "notes": ["A learned potential took the relaxation's first steps, and DFT finished it. No distortion of lower symmetry was looked for, except any that an order of spins or orbitals brings, so the crystal may be unstable against one.", "The hull is built from a list of measured and predicted phases of these elements, in the same method. Most of those were relaxed by a learned potential and then loosely by DFT, which in a few left the potential's cell as it was.", "In our tests the cohesive energies of 22 transition metals missed by 0.4 eV per atom on average, and a compound carries its elements' errors in proportion.", "The states at the Fermi level are averaged over about 0.1 eV.", "The formation energy is relative to fcc Sr (ferromagnetic in r²SCAN, unlike the real metal; the moments lower that metal by about 8 meV per Sr atom), ferromagnetic fcc Ni and tetragonal In."], "values": {"formation_energy_eV_per_atom": -0.197, "energy_above_hull_meV_per_atom": 85, "cohesive_energy_eV_per_atom": 3.57, "band_gap_eV": 0.0, "states_at_fermi_level_per_eV_per_atom": 0.65, "unenhanced_sommerfeld_coefficient_mJ_per_K2_per_mol_of_atoms": 1.52, "density_g_per_cm3": 6.1, "volume_Å3_per_atom": 21.76, "magnetic_order": "none", "dimensions_of_bonding": 3, "is_polar": false, "nearest_neighbours_Å": {"Ni–In": 2.55, "Sr–Ni": 2.89}, "neighbours": {"Sr": "8 Ni (2 at 2.89 and 6 at 3.44 Å, the nearest two 180° apart) and 6 In at 3.64 Å", "Ni": "3 In at 2.55 Å, 3 Ni at 2.59 Å and 4 Sr (1 at 2.89 and 3 at 3.44 Å)", "In": "6 Ni at 2.55 Å and 6 Sr at 3.64 Å [distorted icosahedron]"}, "lowest_mixture_of_other_formulas": [{"formula": "SrIn", "space_group": "Fdd2", "share_of_atoms": 0.5, "formation_energy_eV_per_atom": -0.564, "structure_is_from": "the Materials Project"}, {"formula": "Ni", "share_of_atoms": 0.5}], "energy_above_that_mixture_meV_per_atom": 85}, "structure": {"cell": {"a": 4.384, "c": 10.458}, "sites": [["Sr", "2c", "1/3", "2/3", 0.25], ["Ni", "4f", "1/3", "2/3", 0.5266], ["In", "2a", 0, 0, 0]], "relaxed_in": "r²SCAN", "before_relaxation": {"source": "a calculated one from the Alexandria database", "space_group": "P6_3/mmc", "cell": {"a": 4.429, "c": 10.494}, "sites": [["Sr", "2c", "1/3", "2/3", 0.25], ["Ni", "4f", "1/3", "2/3", 0.5302], ["In", "2a", 0, 0, 0]]}}, "notes_on_the_results": {"notes": ["Another structure of this formula, one from OQMD in space group Pmma, lies 6 meV per atom below the crystal. That structure has a formation energy of −0.203 eV per atom and 19.8 Å³ per atom, and is listed with 8 atoms in its primitive cell. On its own mesh of k-points, that structure's gap is zero in r²SCAN.", "No lower state came from starting with parallel or opposed spins. The first, coarse run had moments, which died in the relaxation."]}, "run_times": {"relaxation_and_ground_state": ["The learned potential PET-OMat, first guess at the structure, which DFT may not use (8 atoms): 9 s on 4 vCPUs (AMD EPYC).", "r²SCAN single point, 8 runs (8 atoms): from 12 s (256 k-points, light settings) to 30 s (256 k-points, spin-polarised, light settings) on 4 vCPUs (Intel Xeon), summing to 2.9 min.", "r²SCAN single point, 2 runs (16 atoms, 128 k-points, spin-polarised, light settings): 17 to 23 s each on 16 vCPUs (Intel Xeon).", "r²SCAN relaxation, 2 runs (8 atoms, 324 k-points, spin-polarised, 5 steps): 6 to 17 s each on 16 vCPUs.", "r²SCAN single point with band energies (8 atoms, 324 k-points, bands at 128 k-points): 55 s on 4 vCPUs (Intel Xeon).", "Together these used 33 vCPU-minutes."]}}